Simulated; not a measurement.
{"formula": "LiCaSb", "space_group": "Pnma", "property": "infrared spectrum", "method": {"name": "r²SCAN, from the harmonic vibrations at Γ and the Born charges", "program": "dft", "known_error": "In our tests of r²SCAN on 200 measured infrared and Raman lines of 41 crystals, half of the frequencies were within 1.6% and nine in ten within 7%, soft ones worst, but no intensity was compared with a measurement."}, "notes": ["By symmetry, the optical modes are 6Ag + 3B1g + 6B2g + 3B3g, seen in Raman spectra alone; 5B1u + 2B2u + 5B3u, seen in infrared spectra alone; and 3Au, seen in neither.", "Only a few kinds of bond are examined in naming a mode's motion, so it may also stretch others.", "The lines are at their harmonic, transverse frequencies. Stability away from Γ wasn't calculated. Intensities are areas, averaged over directions and for a mole of the formula as it's written. A relative one has the largest as 100, and is null where symmetry forbids the line. Brackets give the direction of the field that is absorbed. Only the main shares of the kinetic energy are given.", "The values leave out spin–orbit coupling.", "The remaining notes are on the crystal's structure and ground state.", "With spin–orbit coupling a gap in r²SCAN is usually too narrow, so it needn't be nearer the real one than the gap without."], "caution": "Some of these results are doubtful; see the notes after them.", "values": {"infrared_active_lines": 12, "strongest_line_cm-1": 151, "its_intensity_km_per_mol": 233, "total_intensity_km_per_mol": 910, "highest_polar_longitudinal_frequency_cm-1": 361, "lines": [{"frequency_cm-1": 67, "symmetry": "Ag", "relative_intensity": null, "raman_active": true, "kinetic_energy": "Sb 83%"}, {"frequency_cm-1": 90, "symmetry": "Au", "relative_intensity": null, "raman_active": false, "kinetic_energy": "Sb 98%"}, {"frequency_cm-1": 91, "symmetry": "B3g", "relative_intensity": null, "raman_active": true, "kinetic_energy": "Sb 96%"}, {"frequency_cm-1": 91, "symmetry": "B1u (∥ c)", "relative_intensity": 4, "raman_active": false, "kinetic_energy": "Sb 94%"}, {"frequency_cm-1": 92, "symmetry": "B1g", "relative_intensity": null, "raman_active": true, "kinetic_energy": "Sb 89%"}, {"frequency_cm-1": 93, "symmetry": "Ag", "relative_intensity": null, "raman_active": true, "kinetic_energy": "Sb 87%"}, {"frequency_cm-1": 101, "symmetry": "B3u (∥ a)", "relative_intensity": 1, "raman_active": false, "kinetic_energy": "Sb 71%, Ca 28%"}, {"frequency_cm-1": 105, "symmetry": "B2g", "relative_intensity": null, "raman_active": true, "kinetic_energy": "Sb 96%"}, {"frequency_cm-1": 115, "symmetry": "B2g", "relative_intensity": null, "raman_active": true, "kinetic_energy": "Sb 96%"}, {"frequency_cm-1": 137, "symmetry": "B3u (∥ a)", "relative_intensity": 1, "raman_active": false, "kinetic_energy": "Ca 74%, Sb 24%"}, {"frequency_cm-1": 137, "symmetry": "Au", "relative_intensity": null, "raman_active": false, "kinetic_energy": "Ca 99%"}, {"frequency_cm-1": 137, "symmetry": "Ag", "relative_intensity": null, "raman_active": true, "kinetic_energy": "Ca 84%"}, {"frequency_cm-1": 144, "symmetry": "B1u (∥ c)", "relative_intensity": 91, "raman_active": false, "kinetic_energy": "Ca 69%, Sb 29%"}, {"frequency_cm-1": 146, "symmetry": "B1g", "relative_intensity": null, "raman_active": true, "kinetic_energy": "Ca 87%"}, {"frequency_cm-1": 146, "symmetry": "B3g", "relative_intensity": null, "raman_active": true, "kinetic_energy": "Ca 97%"}, {"frequency_cm-1": 150, "symmetry": "Ag", "relative_intensity": null, "raman_active": true, "kinetic_energy": "Ca 77%"}, {"frequency_cm-1": 151, "symmetry": "B3u (∥ a)", "relative_intensity": 100, "raman_active": false, "kinetic_energy": "Ca 67%, Sb 30%"}, {"frequency_cm-1": 157, "symmetry": "B2u (∥ b)", "relative_intensity": 94, "raman_active": false, "kinetic_energy": "Ca 75%, Sb 25%"}, {"frequency_cm-1": 167, "symmetry": "B2g", "relative_intensity": null, "raman_active": true, "kinetic_energy": "Ca 96%"}, {"frequency_cm-1": 183, "symmetry": "B2g", "relative_intensity": null, "raman_active": true, "kinetic_energy": "Ca 85%"}, {"frequency_cm-1": 200, "symmetry": "B1u (∥ c)", "relative_intensity": 0, "raman_active": false, "kinetic_energy": "Ca 72%, Li 25%"}, {"frequency_cm-1": 252, "symmetry": "B3u (∥ a)", "relative_intensity": 28, "raman_active": false, "kinetic_energy": "Li 93%", "motion": "stretches Li–Sb"}, {"frequency_cm-1": 259, "symmetry": "B2g", "relative_intensity": null, "raman_active": true, "kinetic_energy": "Li 94%", "motion": "stretches Li–Sb"}, {"frequency_cm-1": 266, "symmetry": "Ag", "relative_intensity": null, "raman_active": true, "kinetic_energy": "Li 89%", "motion": "stretches Li–Sb"}, {"frequency_cm-1": 283, "symmetry": "B1u (∥ c)", "relative_intensity": 3, "raman_active": false, "kinetic_energy": "Li 74%, Ca 26%", "motion": "stretches Li–Sb"}, {"frequency_cm-1": 342, "symmetry": "Ag", "relative_intensity": null, "raman_active": true, "kinetic_energy": "Li 98%", "motion": "stretches Li–Sb"}, {"frequency_cm-1": 343, "symmetry": "Au", "relative_intensity": null, "raman_active": false, "kinetic_energy": "Li 97%", "motion": "stretches Li–Sb"}, {"frequency_cm-1": 348, "symmetry": "B2u (∥ b)", "relative_intensity": 36, "raman_active": false, "kinetic_energy": "Li 96%", "motion": "stretches Li–Sb"}, {"frequency_cm-1": 348, "symmetry": "B1g", "relative_intensity": null, "raman_active": true, "kinetic_energy": "Li 95%", "motion": "stretches Li–Sb"}, {"frequency_cm-1": 351, "symmetry": "B3g", "relative_intensity": null, "raman_active": true, "kinetic_energy": "Li 97%", "motion": "stretches Li–Sb"}, {"frequency_cm-1": 352, "symmetry": "B1u (∥ c)", "relative_intensity": 31, "raman_active": false, "kinetic_energy": "Li 95%", "motion": "stretches Li–Sb"}, {"frequency_cm-1": 356, "symmetry": "B3u (∥ a)", "relative_intensity": 0, "raman_active": false, "kinetic_energy": "Li 97%", "motion": "stretches Li–Sb"}, {"frequency_cm-1": 361, "symmetry": "B2g", "relative_intensity": null, "raman_active": true, "kinetic_energy": "Li 94%", "motion": "stretches Li–Sb"}]}, "structure": {"cell": {"a": 7.657, "b": 4.626, "c": 8.321}, "sites": [["Li", "4c", 0.1507, 0.25, 0.0721], ["Ca", "4c", 0.0106, 0.25, 0.7023], ["Sb", "4c", 0.2685, 0.25, 0.4002]], "relaxed_in": "r²SCAN", "starting_structure": "a calculated one from the Materials Project"}, "ground_state": {"method": "r²SCAN", "program": "dft", "energy_above_hull_meV_per_atom": 0, "magnetic_order": "none"}, "notes_on_the_results": {"notes": ["The second strongest line, at 157 cm⁻¹, is 94% as strong as the strongest, so a small error could make them change places.", "The Born charges, as means over directions and each element's atoms, are 0.83 for Li, 2.30 for Ca and −3.13 for Sb.", "The remaining notes are on the crystal's structure and ground state.", "Without spin–orbit coupling, a narrow gap in r²SCAN of a compound of Sb, Te, Hg or Tl can be too wide as well as too narrow."]}, "run_times": {"this_property": ["r²SCAN DFPT Γ-point phonons, permittivity and Born charges with their ground state (12 atoms, 90 k-points, 360-point k-mesh for the density and further k-points of its own for the field's response): 84 s on 16 vCPUs (AMD EPYC)."]}}